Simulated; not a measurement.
{"formula": "Ba(O2)3", "space_group": "C2/c", "property": "relaxed structure and formation energy", "method": {"name": "r²SCAN", "program": "dft", "known_error": "On oxides and halides in our tests, it missed measured formation enthalpies by 0.07 eV per atom and volumes by 1% on average. Its competing phases and elements may have used any of our builds. Put on one zero, their energies agreed within 0.13 meV per atom in nine of ten, but about one magnetic run in fifty ended in another state."}, "notes": ["DFT took every step of the relaxation. No distortion of lower symmetry was looked for, except any that an order of spins or orbitals brings, so the crystal may be unstable against one.", "The hull is built from a list of measured and predicted phases of these elements, in the same method. Most of those were relaxed by a learned potential and then loosely by DFT, which in a few left the potential's cell as it was.", "A label such as O1 counts that element's sites, in the structure's order.", "The formation energy is relative to bcc Ba and O₂ molecules.", "Where the moments lie on non-metals, the gap in r²SCAN can be far narrower than a hybrid functional's.", "r²SCAN can choose the wrong magnetic order, or give one to a crystal that really has none."], "caution": "Some of these results are doubtful; see the notes after them.", "structure": {"cell": {"a": 9.588, "b": 5.938, "c": 8.003, "beta": 91.53}, "sites": [["Ba", "4e", 0, 0.2201, 0.25], ["O", "8f", 0.0428, 0.4343, 0.9582], ["O", "8f", 0.1602, 0.0599, 0.5329], ["O", "8f", 0.2082, 0.153, 0.6643]], "relaxed_in": "r²SCAN", "before_relaxation": {"source": "a calculated one from the Materials Project", "space_group": "C2/c", "cell": {"a": 9.438, "b": 6.343, "c": 8.046, "beta": 92.65}, "sites": [["Ba", "4e", 0, 0.227, 0.25], ["O", "8f", 0.0437, 0.4382, 0.9575], ["O", "8f", 0.165, 0.0451, 0.5346], ["O", "8f", 0.1944, 0.1439, 0.6725]]}}, "values": {"formation_energy_eV_per_atom": -0.834, "energy_above_hull_meV_per_atom": 76, "cohesive_energy_eV_per_atom": 3.56, "band_gap_eV": 0.47, "gap_is_direct": false, "least_direct_gap_eV": 0.51, "density_g_per_cm3": 3.4, "volume_Å3_per_atom": 16.27, "magnetic_order": "ferromagnetic", "kind_of_order_is_decided_in_this_method": false, "net_moment_μB_per_formula_unit": 4.0, "dimensions_of_bonding": 3, "is_polar": false, "nearest_neighbours_Å": {"O–O": 1.26, "Ba–O": 2.67}, "neighbours": {"Ba": "12 O at 2.67 to 3.07 Å", "O1": "1 O at 1.33 Å and 2 Ba at 2.67 and 2.70 Å", "O2": "1 O at 1.26 Å and 2 Ba at 2.86 and 2.88 Å", "O3": "1 O at 1.26 Å and 2 Ba at 2.96 and 3.07 Å"}, "lowest_mixture_of_other_formulas": [{"formula": "O2", "space_group": "C2/m", "share_of_atoms": 0.571, "formation_energy_eV_per_atom": -0.028, "structure_is_from": "the Materials Project"}, {"formula": "BaO2", "space_group": "I4/mmm", "share_of_atoms": 0.429, "formation_energy_eV_per_atom": -2.087, "structure_is_from": "the Materials Project"}], "energy_above_that_mixture_meV_per_atom": 76, "lower_form_from_a_second_start": {"space_group": "Cc", "cell": {"a": 9.936, "b": 5.372, "c": 8.369, "beta": 95.01}, "sites": [["Ba", "4a", 0, 0.1998, 0], ["O", "4a", 0.0127, 0.4174, 0.2995], ["O", "4a", 0.0182, 0.3124, 0.4426], ["O", "4a", 0.1833, 0.0191, 0.7453], ["O", "4a", 0.2438, 0.0593, 0.3726], ["O", "4a", 0.2714, 0.3844, 0.0893], ["O", "4a", 0.3487, 0.4264, 0.2155]]}}, "notes_on_the_results": {"notes": ["A second start reached a lower form with another magnetic state, so the kind of order isn't decided.", "Through its 12 O, Ba shares edges with 4 Ba, and corners with 4 Ba.", "Started from a learned potential's guess instead, DFT relaxes the crystal into another form, with space group Cc and 15.89 Å³ per atom, which is 4 meV per atom lower. That form is antiferromagnetic, with moments of up to 0.50 μB within atomic spheres.", "Neighbours in that form: Ba has 12 O at 2.66 to 3.08 Å. O1, O2, O3, O4, O5 and O6 have 1 O at 1.25 to 1.32 Å and 2 Ba at 2.66 to 3.08 Å.", "The other values and the later notes are of the crystal, and not of that form.", "Another structure of this formula, one from the Materials Project in space group Pbca, lies 5 meV per atom below the crystal. That structure has a formation energy of −0.839 eV per atom and 15.0 Å³ per atom, and is listed with 56 atoms in its primitive cell. On its own mesh of k-points, that structure's gap is 0.5 eV in r²SCAN (a full calculation may find another magnetic order, and a gap that differs by about 1 eV). The Materials Project or the COD lists a sample in that space group.", "The band gap is indirect, from the zone-boundary point k = (1, 0, 0) to Γ. Both edges of the gap belong to the minority spin. The least direct gap within one spin lies at the zone-boundary point k = (1, 0, 0). Here k is in the reciprocal axes of the conventional cell."]}, "run_times": {"relaxation_and_ground_state": ["r²SCAN single point, 10 runs (14 atoms): from 8 s (75 k-points, light settings) to 38 s (240 k-points, spin-polarised) on 4 vCPUs, summing to 3.2 min.", "r²SCAN single point, 41 runs (spin-polarised): from 6 s (14 atoms, 144 k-points, light settings) to 42 s (28 atoms, 90 k-points) on 16 vCPUs (AMD EPYC), summing to 9.7 min.", "r²SCAN relaxation, 17 runs (spin-polarised): from 9 s (14 atoms, 48 k-points, 8 steps) to 3.5 min (56 atoms, 56 k-points, 22 steps) on 16 vCPUs, summing to 13 min.", "r²SCAN relaxation, 2 runs (14 atoms, spin-polarised): 3 s (96 k-points, 2 steps) and 4 s (75 k-points, 7 steps) on one H100 GPU.", "r²SCAN relaxation (14 atoms, 48 k-points, spin-polarised, 2 steps): 17 s on 4 vCPUs (Intel Xeon Platinum 8488C).", "r²SCAN single point (14 atoms, 144 k-points, spin-polarised, light settings): 19 s on 16 vCPUs (AMD EPYC).", "r²SCAN single point, 2 runs (14 atoms, 75 k-points, spin-polarised, light settings): 20 to 24 s each on 4 vCPUs (AMD EPYC).", "r²SCAN single point (14 atoms, 50 k-points, spin-polarised): 23 s on 4 vCPUs (AMD EPYC).", "r²SCAN relaxation, unconverged (14 atoms, 180 k-points, spin-polarised, 40 steps): 2.0 min on 16 vCPUs (AMD EPYC).", "r²SCAN relaxation, 2 runs (14 atoms, spin-polarised): 15 s (135 k-points, 2 steps) and 31 s (64 k-points, 10 steps) on 16 vCPUs (AMD EPYC).", "r²SCAN single point with band energies (14 atoms, 180 k-points, bands at 155 k-points, spin-polarised): 61 s on 16 vCPUs (Intel Xeon).", "r²SCAN single point with band energies (14 atoms, 180 k-points, bands at 25 k-points, spin-polarised): 31 s on 4 vCPUs (AMD EPYC 9R45).", "Together these used 7.6 vCPU-hours and 7 s of an H100."]}}